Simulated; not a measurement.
{"formula": "Mn(IO3)2", "space_group": "P2_1", "property": "Bader charges", "method": {"name": "r²SCAN, with Bader's analysis of the density", "program": "our DFT code", "known_error": "In our tests on over 100 crystals, our DFT code's and VASP's mean charges of an element differed by 0.01 e in the median, and by about 0.3 e at most, in perchlorates, where our DFT code's match a calculation with all the electrons."}, "notes": ["A Bader charge is not an oxidation state: in a salt it's usually smaller, and in an alloy it also counts how the atoms share the space.", "Our own script averages the atoms' charges, and gives any maximum of the density on a bond between two like atoms of a non-metal or metalloid to those atoms.", "The values leave out spin–orbit coupling.", "The remaining notes are on the crystal's structure and ground state.", "r²SCAN can choose the wrong magnetic order, or give one to a crystal that really has none."], "caution": "The crystal's structure or ground state is in some doubt; see the notes after the results.", "values": {"mean_charges_e": {"Mn": 1.63, "I": 2.68, "O": -1.17}, "mean_basin_volumes_Å3": {"Mn": 9.8, "I": 17.1, "O": 15.8}}, "structure": {"cell": {"a": 5.62, "b": 5.108, "c": 9.676, "beta": 90.3}, "sites": [["Mn", "2a", 0.233, 0, 0.2445], ["I", "2a", 0.2622, 0.5695, 0.5671], ["I", "2a", 0.268, 0.0857, 0.8992], ["O", "2a", 0.0102, 0.2337, 0.3787], ["O", "2a", 0.0937, 0.2836, 0.7787], ["O", "2a", 0.1542, 0.2139, 0.0616], ["O", "2a", 0.3356, 0.7772, 0.4204], ["O", "2a", 0.4535, 0.7681, 0.1072], ["O", "2a", 0.4635, 0.7237, 0.6914]], "relaxed_in": "r²SCAN", "starting_structure": "a calculated one from the Materials Project"}, "ground_state": {"method": "r²SCAN", "program": "our DFT code", "energy_above_hull_meV_per_atom": 75, "magnetic_order": "antiferromagnetic"}, "notes_on_the_results": {"notes": ["The remaining notes are on the crystal's structure and ground state.", "Learned potentials relaxed some other structures of this formula and put them higher, and DFT didn't calculate them, so one may still be lower.", "Without a U, the gap in r²SCAN of a compound with moments on an open d shell can be several times too narrow."]}, "run_times": {"this_property": ["Our DFT code, r²SCAN single point with Bader charges (18 atoms, 144 k-points, spin-polarised): 71 s on 16 vCPUs (AMD EPYC)."]}}